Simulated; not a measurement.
{"formula": "TlAlTe2", "space_group": "C2/m", "property": "refractive index and optical absorption", "method": {"name": "r²SCAN+rVV10 by independent particles, moved to HSE06's gap, without excitons, local fields, phonons or spin–orbit coupling", "program": "dft", "known_error": "In our tests on 54 crystals with direct gaps over 1.2 eV, it missed the refractive index measured below the gap by 3% on average, while Abbe numbers were about a quarter too high, and absorption near the edge was often only half the measured."}, "notes": ["If p, d or f levels of Tl and Te form a band edge, spin–orbit coupling mixes them, which can brighten a weak or forbidden transition, though not one that parity forbids, and can shrink the spread between polarisations.", "The onsets share the error of HSE06's gap. In our tests on 56 compounds of Tl, Pb or Bi, HSE06 without spin–orbit coupling missed the measured gap by 0.5 eV on average, and was usually too wide.", "Coordinates of k are in the reciprocal axes of the conventional cell.", "The remaining notes are on the crystal's structure and ground state.", "Without spin–orbit coupling, a narrow gap in r²SCAN+rVV10 of a compound of Sb, Te, Hg or Tl can be too wide as well as too narrow.", "With spin–orbit coupling a gap in r²SCAN+rVV10 is usually too narrow, so it needn't be nearer the real one than the gap without."], "caution": "Some of these results are doubtful; see the notes after them.", "values": {"refractive_index_at_long_wavelengths": 3.04, "electronic_permittivity": 9.26, "refractive_index_at_589_nm": 3.65, "refractive_index_at_589_nm_by_polarisation": {"at 9° from a": 3.59, "along b": 3.6, "nearly perpendicular to the ab plane": 3.76}, "birefringence_at_long_wavelengths": 0.139, "birefringence_at_589_nm": 0.166, "abbe_number": null, "onset_of_direct_absorption_at_1_per_μm_eV": 1.98, "onset_above_band_gap_eV": 0.76, "onset_of_direct_absorption_at_10_per_μm_eV": 2.46, "direct_absorption_at_589_nm_per_μm": 1.3, "efficiency_of_an_ideal_solar_cell_0.5_μm_thick_by_direct_absorption_percent": 17.1}, "structure": {"cell": {"a": 7.231, "b": 12.445, "c": 6.649, "beta": 120.63}, "sites": [["Tl", "4g", 0, 0.2165, 0], ["Al", "4i", 0.4855, 0, 0.7362], ["Te", "4h", 0, 0.3341, 0.5], ["Te", "4i", 0.176, 0, 0.8354]], "relaxed_in": "r²SCAN+rVV10", "starting_structure": "a calculated one from the Alexandria database"}, "ground_state": {"method": "r²SCAN+rVV10", "program": "dft", "energy_above_hull_meV_per_atom": 32, "magnetic_order": "none"}, "notes_on_the_results": {"notes": ["Every transition is moved up by 0.21 eV, which makes the least direct gap 1.44 eV, as in HSE06. The band gap in HSE06 is 1.22 eV, and without phonons nothing is absorbed between the two.", "The transition across r²SCAN+rVV10's least direct gap, at a point near k = (0.05, 1, 0.24), is weak: its Kane energy 2|p|²/m is 0.36 eV, as a mean over polarisations. The first transition at that point whose mean Kane energy is 1 eV or more lies 0.74 eV higher.", "Direct absorption that is under 1 per μm, but can still matter in a thick piece, begins at the least direct gap of 1.44 eV.", "Some polarisation reaches 1 per μm at 1.53 eV, and at 2.15 eV all of them do, a spread of 0.62 eV. The first polarisation lies along b and the last nearly perpendicular to the ab plane, 90° apart.", "Up to 8 eV, the mean ε₂, smoothed by 0.1 eV, has a peak of 16 at 4.1 eV.", "Light of 589 nm lies above the direct gap, so the index there is the real part of a complex one, which we haven't tested and which can change fast with the wavelength. The mean index rises by 0.5266 from 656 to 486 nm, for an Abbe number of 5.1, which doesn't count, since the crystal absorbs at or near those wavelengths.", "Sunlight (AM1.5G) offers 38.8 mA/cm² above the band gap of 1.22 eV, of which a film 500 nm thick on a mirror, with no reflection at its front, absorbs 20.4 by direct transitions. With only the radiative loss of a perfect absorber with that gap, a film's efficiency would be 17.1%.", "Spin–orbit coupling, which is left out, narrows the least direct gap by 0.22 eV, and may move the onsets by as much. The absorption at 589 nm could then be much stronger.", "The remaining notes are on the crystal's structure and ground state.", "The crystal lies 32 meV per atom above another structure of this formula, one built by analogy with a form of TlGaTe₂, in space group I4/mcm."]}, "run_times": {"this_property": ["HSE06 single point with band energies (8 atoms, 60 k-points, bands at 5 k-points): 21 s on 16 vCPUs (Intel Xeon).", "r²SCAN+rVV10 single point with independent-particle optics (8 atoms, 80 k-points, 93 bands, k·p interpolation between the k-points): 89 s on 4 vCPUs (Intel Xeon).", "r²SCAN+rVV10 single point with independent-particle optics (8 atoms, 80 k-points, 1 k-point for the optics, 14 empty bands): 40 s on 4 vCPUs (Intel Xeon).", "Together these used 14 vCPU-minutes."]}}